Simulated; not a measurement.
{"formula": "In2SeS", "space_group": "R3m", "property": "band gap under pressure", "method": {"name": "r²SCAN+rVV10, from cells of slightly less and more volume with the shape and atoms relaxed, at 0 K", "program": "dft", "known_error": "In our tests of r²SCAN on nine mostly stiff crystals without moments, the gap's dE/d ln V was on average 1.0 eV from the measured one and its dE/dP 7 meV per GPa, though a soft crystal's error per GPa can be many times that."}, "caution": "The crystal's structure or ground state is in some doubt; see the notes after the results.", "values": {"gap_slope_with_pressure_meV_per_GPa": -146, "gap_slope_with_log_volume_eV": 5.0, "least_direct_gap_slope_with_log_volume_eV": 2.36, "hydrostatic_bulk_modulus_GPa": 34.1}, "structure": {"cell": {"a": 3.886, "c": 22.753}, "sites": [["In", "3a", 0, 0, 0], ["In", "3a", 0, 0, 0.1685], ["Se", "3a", 0, 0, 0.5751], ["S", "3a", 0, 0, 0.7754]], "relaxed_in": "r²SCAN+rVV10", "starting_structure": "a calculated one from the Alexandria database"}, "ground_state": {"method": "r²SCAN+rVV10", "program": "dft", "energy_above_hull_meV_per_atom": 105, "band_gap_eV": 0.36, "magnetic_order": "none"}, "notes_on_the_results": {"notes": ["With 1% less and more volume (steps of 0.01 in ln V), and the shape and atoms relaxed, the pressure changes by +0.37 and −0.31 GPa, which is a bulk modulus of 34.1 GPa. Each 1% of volume changes a by 0.20% and c by 0.60%.", "The r²SCAN+rVV10 gap changes by −49 meV when squeezed and by +50 meV when stretched, so dE/d ln V is 5.00 eV and dE/dP is −146.4 meV per GPa.", "The least direct gap changes by −24 meV when squeezed and by +23 meV when stretched, so its dE/d ln V is 2.36 eV and its dE/dP is −69.2 meV per GPa.", "The remaining notes are on the crystal's structure and ground state.", "In r²SCAN+rVV10, a gap as narrow as this crystal's is often half the real one, or less."]}, "run_times": {"this_property": ["r²SCAN+rVV10 relaxation in a fixed cell, 7 runs (4 atoms, 400 k-points): from 7 s (1 step) to 21 s (5 steps) on 4 vCPUs (AMD EPYC), summing to 97 s.", "r²SCAN+rVV10 single point with band energies, 3 runs (4 atoms, 256 k-points, bands at 49 k-points): 9 to 10 s each on 4 vCPUs (AMD EPYC), summing to 28 s.", "Together these used 8.3 vCPU-minutes."]}}